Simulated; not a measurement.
{"formula": "TiS3", "space_group": "P2_1/m", "property": "the optical frequencies, with the atoms that move in each", "method": {"name": "lattice dynamics at Γ, starting from the crystal as relaxed in revPBE+D3", "program": "our DFT code", "run_in": "revPBE+D3", "as_run": ["Our DFT code calculated the vibrations at Γ by perturbation theory in revPBE+D3, for the relaxed crystal."], "in_general": "The harmonic frequencies at the zone centre of the primitive cell are calculated in the ground state's own method and magnetic order, for a metal or an insulator. They leave out the longitudinal shift, anharmonicity and the rest of the zone, so they can't show that a crystal is stable. Against 15 or more crystals' measurements, r²SCAN's and HSE06's highest frequency was typically 2 or 3% off, more if soft. Our DFT code gives the force constants, or VASP the forces on displaced atoms, from which our own scripts take them. The scripts impose the crystal's symmetry and the acoustic sum rule, and find the modes."}, "notes": ["Our DFT code calculated the vibrations at Γ by perturbation theory in revPBE+D3, for the relaxed crystal."], "values": {"lowest_optical_vibration_at_Γ_in_cm⁻¹": 87, "highest_vibration_at_Γ_without_the_longitudinal_shift_in_cm⁻¹": 533}, "structure": {"cell": {"a": 4.846, "b": 3.349, "c": 8.492, "beta": 97.47}, "sites": [["Ti", "2e", 0.2144, 0.25, 0.3416], ["S", "2e", 0.0437, 0.25, 0.8294], ["S", "2e", 0.6223, 0.25, 0.84], ["S", "2e", 0.7369, 0.25, 0.4467]], "relaxed_in": "revPBE+D3", "starting_structure": "a measured one from the Crystallography Open Database"}, "notes_on_the_results": {"notes": ["Optical vibrations at Γ in cm⁻¹, each with the element that has the largest share of its kinetic energy: 87 (95% S), 93 (100% S), 100 (100% S), 108 (91% S), 129 (70% S), 142 (62% S), 192 (94% S), 195 (68% S), 215 (100% S), 233 (100% S), 282 (66% Ti), 282 (64% Ti), 298 (77% S), 299 (84% S), 307 (82% S), 346 (64% S), 360 (58% Ti), 377 (57% S), 406 (53% S), 528 (95% S), 533 (95% S). In a polar crystal these are the transverse frequencies.", "Each element's frequency in cm⁻¹, if one of its atoms moved in every primitive cell, all in step, with the other atoms held, as a root mean square over sites and directions: Ti 279 and S 272. That leaves out the forces between an atom and its own copies, the nearest 3.3 Å away, so an atom that moved alone could be far faster. The root mean square of all the frequencies at Γ, with the three acoustic ones as zero, is 274 cm⁻¹."]}, "run_times": {"this_calculation": ["Our DFT code, revPBE+D3 DFPT Γ-point phonons with their ground state (8 atoms, 288 k-points): 70 s on 16 vCPUs (Intel Xeon)."]}}